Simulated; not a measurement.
{"formula": "Nb4VGa3", "space_group": "I4/mcm", "property": "phonon-limited electrical resistivity", "method": {"name": "An attempt at harmonic phonons and their coupling to each spin's electrons by linear response in PBEsol, without spin–orbit coupling", "program": "dft", "known_error": "It leaves out magnons and disorder of the spins, and in our tests it gave 0.24 to 0.79 times the measured resistivities of seven magnets that are ordered at 300 K, and Fe's current a polarisation of 21%, against 77% measured in a film (arXiv:2412.20531)."}, "notes": ["It's in PBEsol since we don't run r²SCAN's linear response on magnets."], "caution": "The crystal's structure or ground state is in some doubt; see the notes after the results.", "values": {"resistivity_300K_microohm_cm": null}, "structure": {"cell": {"a": 10.194, "c": 4.999}, "sites": [["Nb", "16k", 0.0792, 0.2223, 0], ["V", "4b", 0, 0.5, 0.25], ["Ga", "4a", 0, 0, 0.25], ["Ga", "8h", 0.1581, 0.6581, 0]], "relaxed_in": "r²SCAN", "starting_structure": "a calculated one from the Alexandria database"}, "ground_state": {"method": "r²SCAN", "program": "dft", "energy_above_hull_meV_per_atom": 19, "magnetic_order": "antiferromagnetic"}, "notes_on_the_results": {"notes": ["No value is given. PBEsol loses its moments, so the response would be of another state than the ground state's. Either state may be the real one.", "The remaining notes are on the crystal's structure and ground state.", "Only some starts reach its moments, and DFT often gives such a metal moments that the real one lacks, so this one's may not be real."]}, "run_times": {"this_property": ["PBEsol single point (32 atoms, 24 k-points, spin-polarised): 72 s on 4 vCPUs (Intel Xeon).", "PBEsol single point, 2 runs (32 atoms, 180 k-points): 27 s and 79 s (spin-polarised) on 16 vCPUs (Intel Xeon).", "PBEsol relaxation (32 atoms, 80 k-points, 6 steps): 27 s on 16 vCPUs (Intel Xeon).", "Together these used 40 vCPU-minutes."]}}